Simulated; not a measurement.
{"series": "Loss of thd from M(thd) as a radical, in the gas", "what_changes": "the central atom, M", "about": "These values are gathered from the members' own records, and the series may have further members that aren't given here. A pair of members is compared in the methods that have both. The methods disagree on it if two put it in opposite orders, each by more than any stated margin, and it's otherwise too close to tell if one is within that margin. Signs are counted likewise. A percentage is null where the mean size is within the margin. Agreement between methods doesn't show that they're right.", "quantities": [{"quantity": "the reaction's enthalpy at 298 K, in kJ/mol", "methods_and_checks": [{"for": ["Li(thd)", "Ga(thd)", "In(thd)"], "about": "Single points, in Gaussian bases, on PBE0-D3(BJ) structures, with shared vibrational and spin–orbit terms. CCSD(T) is in a triple-zeta basis, with MP2's correction to quadruple zeta. A member may never have been made. The check that follows covers only the members that are marked as within it. On 36 measured main-group bond enthalpies (nearly all to H, halogens or alkyls, and none of them to Ga or In), ωB97M-V is off by a mean of 10 kJ/mol (3.1%), and passes the marks that were set beforehand."}, {"for": ["Cu(thd)", "Ag(thd)"], "about": "Single points, in Gaussian bases, on PBE0-D3(BJ) structures, with shared vibrational and spin–orbit terms. CCSD(T) is in a triple-zeta basis, with MP2's correction to quadruple zeta. A member may never have been made. The check that follows covers only the members that are marked as within it. On 30 measured transition metals' bond enthalpies (nearly all to F, Cl or methyl, and none of them to Zr or Hf), ωB97M-V is off by a mean of 18 kJ/mol (4.8%), and passes the marks that were set beforehand."}], "members": [{"member": "Li(thd)", "ωB97M-V": 492.8, "PBE0-D3(BJ)": 473.2, "r²SCAN-D4": 475.6, "ωB97M(2)": 485.7, "CCSD(T)": 490.2}, {"member": "Cu(thd)", "note": "ωB97M-V's reaction energy is 26 kJ/mol below CCSD(T)'s 371 (both electronic), so the main value is unsure. The DFT code warned of Cu in CCSD(T) (reference not lowest), so that method's value is less sure.", "ωB97M-V": 339.3, "PBE0-D3(BJ)": 321.6, "r²SCAN-D4": 346.7, "ωB97M(2)": 358.3, "CCSD(T)": 365.1}, {"member": "Ag(thd)", "ωB97M-V": 250.7, "PBE0-D3(BJ)": 223.9, "r²SCAN-D4": 231.4, "ωB97M(2)": 246.7, "CCSD(T)": 242.2}, {"member": "Ga(thd)", "ωB97M-V": 425.7, "PBE0-D3(BJ)": 420.8, "r²SCAN-D4": 426.8, "ωB97M(2)": 434.7, "CCSD(T)": 426.9}, {"member": "In(thd)", "note": "In has a degenerate ground state, whose spin–orbit lowering (about 19 kJ/mol to first order) is treated only roughly, and may be missed in part or wholly. Every method shares that error.", "ωB97M-V": 381.4, "PBE0-D3(BJ)": 374.9, "r²SCAN-D4": 381.6, "ωB97M(2)": 389.2, "CCSD(T)": 382.8}], "agreement": {"margin": 4.0, "all methods": {"on_each_member's_sign": {"agree": 5, "disagree": 0}, "on_each_pair's_order": {"agree": 10, "disagree": 0}}, "PBE0-D3(BJ) against ωB97M-V": {"on_each_member's_sign": {"agree": 5, "disagree": 0}, "on_each_pair's_order": {"agree": 10, "disagree": 0}, "mean_difference": -15.1, "mean_absolute_difference_as_percent_of_the_mean_size": 4.0, "mean_absolute_difference_in_changes_between_members_as_percent_of_their_mean_size": 10.0}, "r²SCAN-D4 against ωB97M-V": {"on_each_member's_sign": {"agree": 5, "disagree": 0}, "on_each_pair's_order": {"agree": 10, "disagree": 0}, "mean_difference": -5.56, "mean_absolute_difference_as_percent_of_the_mean_size": 2.4, "mean_absolute_difference_in_changes_between_members_as_percent_of_their_mean_size": 12.6}, "ωB97M(2) against ωB97M-V": {"on_each_member's_sign": {"agree": 5, "disagree": 0}, "on_each_pair's_order": {"agree": 10, "disagree": 0}, "mean_difference": 4.94, "mean_absolute_difference_as_percent_of_the_mean_size": 2.5, "mean_absolute_difference_in_changes_between_members_as_percent_of_their_mean_size": 11.4}, "CCSD(T) against ωB97M-V": {"on_each_member's_sign": {"agree": 5, "disagree": 0}, "on_each_pair's_order": {"agree": 10, "disagree": 0}, "mean_difference": 3.46, "mean_absolute_difference_as_percent_of_the_mean_size": 2.1, "mean_absolute_difference_in_changes_between_members_as_percent_of_their_mean_size": 12.7}}}]}